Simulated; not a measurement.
{"formula": "Mn2GeS4", "space_group": "Pnma", "property": "Raman spectrum", "method": {"name": "harmonic modes at Γ, from force constants by displacements in r²SCAN, and Raman tensors by perturbation theory in PBEsol, with Placzek's formula for a powder's areas at 532 nm and 300 K, off resonance", "program": "The DFT code, with our own scripts for the modes, their symmetries and their areas", "known_error": "In our tests on 11 magnets with a gap, ten of them with a U, half of 62 measured Raman lines were met within 1.2%, and nine in ten within 3.8%."}, "notes": ["Strongest means of largest area. Widths aren't calculated, and a narrow line may stand taller.", "At third order the DFT code takes a magnet only in a GGA without a U, whose gap is usually far too narrow, and the response may then be several times too large. So the lines' areas, the permittivity and any longitudinal frequency are unsettled, and nothing that rests on them counts as a value.", "Only a few kinds of bond are examined in naming a mode's motion, so it may also stretch others.", "Scattering by magnons is left out.", "The remaining notes are on the crystal's structure and ground state.", "r²SCAN can choose the wrong magnetic order, or give one to a crystal that really has none."], "caution": "Some of these results are doubtful; see the notes after them.", "values": {"lines_allowed_by_symmetry": 36, "strongest_line_cm-1": null, "strongest_line_percent_of_area": null, "strongest_line_efficiency_1e-9_per_cm_per_sr": null, "total_efficiency_1e-9_per_cm_per_sr": null, "lines": [{"frequency_cm-1": 67, "symmetry": "B3g", "area_percent_of_strongest": null, "kinetic_energy_and_motion": "Mn 63%, S 23%"}, {"frequency_cm-1": 76, "symmetry": "Ag", "area_percent_of_strongest": null, "kinetic_energy_and_motion": "Mn 59%, S 29%"}, {"frequency_cm-1": 93, "symmetry": "B2g", "area_percent_of_strongest": null, "kinetic_energy_and_motion": "Ge 47%, Mn 30%, S 23%; shifts GeS₄ groups"}, {"frequency_cm-1": 93, "symmetry": "B1g", "area_percent_of_strongest": null, "kinetic_energy_and_motion": "Ge 50%, S 28%, Mn 22%; shifts GeS₄ groups"}, {"frequency_cm-1": 98, "symmetry": "Ag", "area_percent_of_strongest": null, "kinetic_energy_and_motion": "Ge 45%, S 28%, Mn 26%; shifts GeS₄ groups"}, {"frequency_cm-1": 113, "symmetry": "B2g", "area_percent_of_strongest": null, "kinetic_energy_and_motion": "S 38%, Mn 32%, Ge 30%"}, {"frequency_cm-1": 120, "symmetry": "B3g", "area_percent_of_strongest": null, "kinetic_energy_and_motion": "Ge 50%, S 27%, Mn 22%; shifts GeS₄ groups"}, {"frequency_cm-1": 128, "symmetry": "Ag", "area_percent_of_strongest": null, "kinetic_energy_and_motion": "Mn 49%, Ge 29%, S 22%"}, {"frequency_cm-1": 132, "symmetry": "B1g", "area_percent_of_strongest": null, "kinetic_energy_and_motion": "Mn 62%, S 34%"}, {"frequency_cm-1": 140, "symmetry": "B3g", "area_percent_of_strongest": null, "kinetic_energy_and_motion": "S 91%; turns GeS₄ groups"}, {"frequency_cm-1": 140, "symmetry": "Ag", "area_percent_of_strongest": null, "kinetic_energy_and_motion": "Mn 39%, S 37%, Ge 24%"}, {"frequency_cm-1": 146, "symmetry": "B2g", "area_percent_of_strongest": null, "kinetic_energy_and_motion": "S 39%, Mn 30%, Ge 30%"}, {"frequency_cm-1": 151, "symmetry": "B1g", "area_percent_of_strongest": null, "kinetic_energy_and_motion": "S 83%; turns GeS₄ groups"}, {"frequency_cm-1": 164, "symmetry": "B2g", "area_percent_of_strongest": null, "kinetic_energy_and_motion": "Mn 74%"}, {"frequency_cm-1": 176, "symmetry": "Ag", "area_percent_of_strongest": null, "kinetic_energy_and_motion": "S 92%; turns GeS₄ groups"}, {"frequency_cm-1": 179, "symmetry": "B1g", "area_percent_of_strongest": null, "kinetic_energy_and_motion": "S 94%; turns GeS₄ groups"}, {"frequency_cm-1": 180, "symmetry": "B3g", "area_percent_of_strongest": null, "kinetic_energy_and_motion": "S 99%"}, {"frequency_cm-1": 186, "symmetry": "B2g", "area_percent_of_strongest": null, "kinetic_energy_and_motion": "S 98%; stretches Mn–S"}, {"frequency_cm-1": 213, "symmetry": "B1g", "area_percent_of_strongest": null, "kinetic_energy_and_motion": "S 98%; bends GeS₄ groups"}, {"frequency_cm-1": 220, "symmetry": "B2g", "area_percent_of_strongest": null, "kinetic_energy_and_motion": "S 91%; stretches Mn–S"}, {"frequency_cm-1": 226, "symmetry": "Ag", "area_percent_of_strongest": null, "kinetic_energy_and_motion": "S 79%, Mn 16%; bends GeS₄ groups"}, {"frequency_cm-1": 233, "symmetry": "B3g", "area_percent_of_strongest": null, "kinetic_energy_and_motion": "S 94%; stretches Mn–S"}, {"frequency_cm-1": 233, "symmetry": "Ag", "area_percent_of_strongest": null, "kinetic_energy_and_motion": "S 92%; bends GeS₄ groups"}, {"frequency_cm-1": 249, "symmetry": "B3g", "area_percent_of_strongest": null, "kinetic_energy_and_motion": "S 95%; bends GeS₄ groups"}, {"frequency_cm-1": 250, "symmetry": "B1g", "area_percent_of_strongest": null, "kinetic_energy_and_motion": "S 94%; bends GeS₄ groups"}, {"frequency_cm-1": 251, "symmetry": "B2g", "area_percent_of_strongest": null, "kinetic_energy_and_motion": "S 76%, Mn 18%; bends GeS₄ groups"}, {"frequency_cm-1": 275, "symmetry": "Ag", "area_percent_of_strongest": null, "kinetic_energy_and_motion": "S 75%, Ge 21%; bends GeS₄ groups"}, {"frequency_cm-1": 278, "symmetry": "B2g", "area_percent_of_strongest": null, "kinetic_energy_and_motion": "S 77%, Ge 20%; bends GeS₄ groups"}, {"frequency_cm-1": 361, "symmetry": "Ag", "area_percent_of_strongest": null, "kinetic_energy_and_motion": "S 96%; stretches Ge–S"}, {"frequency_cm-1": 362, "symmetry": "B2g", "area_percent_of_strongest": null, "kinetic_energy_and_motion": "S 97%; stretches Ge–S symmetrically"}, {"frequency_cm-1": 366, "symmetry": "Ag", "area_percent_of_strongest": null, "kinetic_energy_and_motion": "S 76%, Ge 24%; stretches Ge–S antisymmetrically"}, {"frequency_cm-1": 367, "symmetry": "B3g", "area_percent_of_strongest": null, "kinetic_energy_and_motion": "S 70%, Ge 30%; stretches Ge–S antisymmetrically"}, {"frequency_cm-1": 369, "symmetry": "B2g", "area_percent_of_strongest": null, "kinetic_energy_and_motion": "S 74%, Ge 26%; stretches Ge–S antisymmetrically"}, {"frequency_cm-1": 375, "symmetry": "B1g", "area_percent_of_strongest": null, "kinetic_energy_and_motion": "S 69%, Ge 30%; stretches Ge–S antisymmetrically"}, {"frequency_cm-1": 415, "symmetry": "Ag", "area_percent_of_strongest": null, "kinetic_energy_and_motion": "S 74%, Ge 26%; stretches Ge–S antisymmetrically"}, {"frequency_cm-1": 417, "symmetry": "B2g", "area_percent_of_strongest": null, "kinetic_energy_and_motion": "S 73%, Ge 27%; stretches Ge–S antisymmetrically"}], "optical_modes_by_where_symmetry_allows_them": {"Raman": "11Ag + 7B1g + 11B2g + 7B3g", "infrared": "13B1u + 9B2u + 13B3u", "neither Raman nor infrared": "10Au"}, "mean_electronic_permittivity_in_PBEsol": null}, "structure": {"cell": {"a": 12.717, "b": 7.403, "c": 6.021}, "sites": [["Mn", "4a", 0, 0, 0], ["Mn", "4c", 0.2713, 0.25, -0.0067], ["Ge", "4c", 0.0895, 0.25, 0.4146], ["S", "4c", 0.0927, 0.25, 0.7789], ["S", "4c", 0.4298, 0.25, 0.2426], ["S", "8d", 0.1677, 0.0157, 0.2495]], "relaxed_in": "r²SCAN", "starting_structure": "a measured one from the Crystallography Open Database"}, "ground_state": {"method": "r²SCAN", "program": "dft", "energy_above_hull_meV_per_atom": 0, "magnetic_order": "antiferromagnetic"}, "notes_on_the_results": {"notes": ["By the unsettled areas, the line of largest area, at 361 cm⁻¹ and of symmetry Ag, has an efficiency of 41455 × 10⁻⁹ per cm and steradian, and 46% of the area of all the lines. Together, they have 89376 × 10⁻⁹ per cm and steradian.", "In the vibration at 361 cm⁻¹, with the largest move of an atom taken as 0.1 Å, the first-order changes of length include +0.03 to +0.11 Å for Ge–S (2.19 to 2.24 Å long, and changing most at 2.24) and −0.06 to +0.02 Å for Mn–S (2.51 to 2.67 Å long, and changing most at 2.51).", "For the three strongest lines by the unsettled areas, the sites with at least 15% of the kinetic energy are: S2 (49%), S1 (29%) and S3 (17%) in the Ag line at 361 cm⁻¹; S3 (49%), Ge (24%) and S2 (21%) in the Ag line at 366 cm⁻¹; S3 (60%) and S1 (38%) in the B2g line at 186 cm⁻¹. An element's sites are numbered in the structure's order.", "With a least direct gap of only 0.36 eV in PBEsol, the Raman strengths are rough, and in our test a gap of 1.2 eV gave ZnO the wrong strongest line. They grow fast as a gap narrows, so any error in the gap shows in them, and a laser of 2.33 eV that is near the real gap, or above it, gives other strengths, by resonance.", "A separate calculation of its harmonic spectrum, by frozen waves, found no imaginary mode at its own wavevectors.", "The remaining notes are on the crystal's structure and ground state.", "The crystal's relaxation moved far from the starting structure.", "An atom of Mn has a shortest bond of 2.51 Å, against 2.28 in the starting structure. So it may have ended in a higher spin state than the real crystal's, and then the structure, moments and gap aren't the real one's.", "Without a U, the gap in r²SCAN of a compound with moments on an open d shell can be several times too narrow."]}, "run_times": {"this_property": ["r²SCAN finite-difference Γ-point phonons with their ground state, 2 runs (28 atoms, spin-polarised): 41 min (48 k-points) and 1.8 h (168 k-points) on 16 vCPUs (AMD EPYC).", "PBEsol single point (28 atoms, 18 k-points, spin-polarised): 20 s on 4 vCPUs (AMD EPYC).", "PBEsol single point (28 atoms, 90 k-points, spin-polarised): 22 s on 16 vCPUs (AMD EPYC).", "PBEsol DFPT Raman tensors and χ⁽²⁾ with their ground state (28 atoms, 24 k-points, 480-point k-mesh for the field's response in a reduced basis, spin-polarised): 4.7 h on 32 vCPUs (Intel Xeon).", "PBEsol single point with band energies, 5 runs (28 atoms, 90 k-points, spin-polarised): from 18 s (bands at 10 k-points) to 72 s (bands at 103 k-points) on 16 vCPUs (AMD EPYC), summing to 3.0 min.", "Together these used 191 vCPU-hours."]}}